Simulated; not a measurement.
{"formula": "Ba3TiMo2O9", "space_group": "C2", "property": "magnetic ground state among collinear orders", "method": {"name": "r²SCAN+U (U = 1.4 eV on Ti and 2.7 eV on Mo)", "program": "dft", "known_error": "On oxides and halides with a U in our tests, it told rightly whether a magnet has a net moment or is an antiferromagnet in 158 of 184, missed measured ordered moments by 0.3 μB on average, and gave an order to 10 of 11 that really have none. Its competing phases and elements may have used one too. Put on one zero, their energies agreed within 0.13 meV per atom in nine of ten, but about one magnetic run in fifty ended in another state."}, "notes": ["The moments are spins alone, and a site's is that within a sphere whose radius is about 0.4 of its atom's shortest bond. That holds only a third to three quarters of a 4d or 5d ion's spin.", "The gap in r²SCAN+U may be too narrow, but a U on Mo or W can also open a gap in a crystal that is really a metal.", "With a U, an order of the d orbitals can distort a crystal far more than it really does."], "caution": "Some of these results are doubtful; see the notes after them.", "structure": {"cell": {"a": 9.876, "b": 5.768, "c": 7.028, "beta": 90.88}, "sites": [["Ba", "2a", 0, 0, 0], ["Ba", "4c", 0.1673, 0.4999, 0.6651], ["Ti", "2b", 0, 0.9935, 0.5], ["Mo", "4c", 0.1663, 0.5, 0.1687], ["O", "2a", 0, 0.4981, 0], ["O", "4c", 0.0802, 0.7621, 0.34], ["O", "4c", 0.0821, 0.2521, 0.3349], ["O", "4c", 0.1664, 0.0037, 0.6644], ["O", "4c", 0.248, 0.7443, 0.0032]], "relaxed_in": "r²SCAN+U (U = 1.4 eV on Ti and 2.7 eV on Mo)", "starting_structure": "a guess, made by putting other elements into another crystal's structure, and relaxing or resizing it with learned potentials"}, "values": {"magnetic_order": "antiferromagnetic", "kind_of_order_is_decided_in_this_method": true, "net_moment_μB_per_formula_unit": 0.0, "site_moments_μB": {"Mo": [1.04, -1.04]}, "list_of_orders": [{"order": "the ground state's order (spins opposed in none of the Mo–Mo pairs at 4.03 Å, all at 4.12 Å, none at 5.70 Å and all at 5.73 Å)", "energy_meV_per_magnetic_atom": -76}, {"order": "spins opposed in none of the Mo–Mo pairs at 4.03 Å, all at 4.12 Å, all at 5.70 Å and 4/5 at 5.73 Å", "energy_meV_per_magnetic_atom": -64}, {"order": "spins opposed in none of the Mo–Mo pairs at 4.03 Å, half at 4.12 Å, half at 5.70 Å and 2/5 at 5.73 Å", "energy_meV_per_magnetic_atom": -41}, {"order": "spins opposed in all of the Mo–Mo pairs at 4.03 Å, all at 4.12 Å, none at 5.70 Å and none at 5.73 Å", "energy_meV_per_magnetic_atom": -17.2}, {"order": "parallel spins", "energy_meV_per_magnetic_atom": 0}]}, "ground_state": {"method": "r²SCAN+U", "program": "dft", "energy_above_hull_meV_per_atom": 0}, "notes_on_the_results": {"notes": ["By their coarse meshes of k-points, the list's energies can be several meV off.", "The crystal's relaxation began in space group P-3m1 with 15 atoms in the primitive cell, and didn't keep that symmetry.", "Spins are parallel out to 4.02 Å, and opposed in all of the Mo–Mo pairs at 4.10 Å and in none at 5.70 Å. The pairs that O bridges at over 140° are Mo–O–Mo at 4.02 Å (179°), all parallel; and Mo–O–Mo at 4.10 Å (180°), all opposed.", "This is the lowest state found from ten collinear starts. The list's distances and energies, per Mo, are from rougher runs with fewer k-points, on the structure relaxed from parallel spins. With the two compared states relaxed and with the full k-points, this state lies 78 meV per Mo below parallel spins. The list leaves out further states, from −15.0 up.", "The electrons with a U may settle in several states, and this is the lowest that a search found in this cell. The orbitals with a U have less symmetry than the starting structure, and the atoms were free to follow. A run that starts from free atoms' orbitals, with high parallel spins, ends instead in a metal. That lies 7 meV per atom above the lowest state that a search of the orbitals finds, with both on a starting guess that a learned potential had relaxed and DFT hadn't."]}}